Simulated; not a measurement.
{"formula": "Bi7Ta3O18", "space_group": "P1", "property": "point defect", "of": {"defect": "W on Ta's site", "site": ["Ta", "1a", 0.828, 0.6462, 0.7936]}, "method": {"name": "DD-RSH-CAM supercell at one k-point, with the atoms held where r²SCAN left them after a search in PBEsol, and corrected for its size", "program": "VASP 6.6.1, with our DFT code for the band gap and the permittivities, and pydefect 0.10.1 for the correction", "known_error": "Seventeen donors' levels were 0.19 eV from measured ones on average, but the six deeper than 0.1 eV were 0.4 off and the worst 1.7."}, "notes": ["Only the nearest neighbours are listed, so longer bonds may be left out.", "The remaining notes are on the crystal's structure and ground state.", "With spin–orbit coupling a gap in r²SCAN is usually too narrow, so it needn't be nearer the real one than the gap without."], "caution": "Some of these results are doubtful; see the notes after them.", "structure": {"cell": {"a": 6.655, "b": 7.613, "c": 16.687, "alpha": 103.15, "beta": 94.23, "gamma": 90.06}, "sites": [["Bi", "1a", 0, 0, 0], ["Bi", "1a", 0.0025, 0.4811, 0.9764], ["Bi", "1a", 0.132, 0.0336, 0.5845], ["Bi", "1a", 0.1297, 0.5413, 0.6197], ["Bi", "1a", 0.2998, 0.9045, 0.7992], ["Bi", "1a", 0.3573, 0.3889, 0.7959], ["Bi", "1a", 0.4681, 0.7556, 0.016], ["Bi", "1a", 0.4751, 0.2534, 0.0173], ["Bi", "1a", 0.6162, 0.8046, 0.616], ["Bi", "1a", 0.6292, 0.2927, 0.5884], ["Bi", "1a", 0.669, 0.0984, 0.2009], ["Bi", "1a", 0.7206, 0.5939, 0.1897], ["Bi", "1a", 0.9013, 0.7033, 0.4116], ["Bi", "1a", 0.9587, 0.2159, 0.4048], ["Ta", "1a", 0.1915, 0.8427, 0.188], ["Ta", "1a", 0.1952, 0.341, 0.1902], ["Ta", "1a", 0.418, 0.4611, 0.4167], ["Ta", "1a", 0.4237, 0.9566, 0.4119], ["Ta", "1a", 0.828, 0.6462, 0.7936], ["Ta", "1a", 0.8334, 0.1417, 0.7908], ["O", "1a", 0.1228, 0.579, 0.7598], ["O", "1a", 0.1276, 0.1781, 0.7781], ["O", "1a", 0.1179, 0.505, 0.434], ["O", "1a", 0.1239, 0.9272, 0.4443], ["O", "1a", 0.1348, 0.5978, 0.2007], ["O", "1a", 0.1625, 0.3143, 0.0606], ["O", "1a", 0.1655, 0.739, 0.0616], ["O", "1a", 0.2421, 0.0777, 0.1605], ["O", "1a", 0.2882, 0.8222, 0.6656], ["O", "1a", 0.303, 0.9275, 0.2993], ["O", "1a", 0.3086, 0.9812, 0.9652], ["O", "1a", 0.3179, 0.3677, 0.2978], ["O", "1a", 0.316, 0.4717, 0.9347], ["O", "1a", 0.333, 0.3243, 0.6473], ["O", "1a", 0.3575, 0.2192, 0.4375], ["O", "1a", 0.4568, 0.9779, 0.5372], ["O", "1a", 0.4601, 0.563, 0.5369], ["O", "1a", 0.4711, 0.6983, 0.3952], ["O", "1a", 0.4912, 0.3664, 0.156], ["O", "1a", 0.4913, 0.7872, 0.1577], ["O", "1a", 0.5472, 0.1005, 0.8026], ["O", "1a", 0.553, 0.7032, 0.8035], ["O", "1a", 0.6449, 0.0378, 0.0725], ["O", "1a", 0.6947, 0.0068, 0.4012], ["O", "1a", 0.6992, 0.4034, 0.4058], ["O", "1a", 0.7378, 0.5294, 0.0644], ["O", "1a", 0.7766, 0.5397, 0.6687], ["O", "1a", 0.7744, 0.1382, 0.6723], ["O", "1a", 0.798, 0.41, 0.8208], ["O", "1a", 0.8812, 0.7813, 0.5385], ["O", "1a", 0.8872, 0.8817, 0.764], ["O", "1a", 0.9038, 0.1604, 0.912], ["O", "1a", 0.9113, 0.8939, 0.197], ["O", "1a", 0.9153, 0.2987, 0.2016], ["O", "1a", 0.9311, 0.7474, 0.9066], ["O", "1a", 0.9693, 0.2572, 0.533]], "relaxed_in": "r²SCAN", "starting_structure": "a measured one from the Crystallography Open Database"}, "values": {"host_band_gap_eV": 4.21, "stable_charges": [1, 0, -1], "transition_levels": [{"charges": "+1/0", "above_valence_band_eV": 3.04, "below_conduction_band_eV": 1.17}, {"charges": "0/-1", "above_valence_band_eV": 4.08, "below_conduction_band_eV": 0.12}]}, "ground_state": {"method": "r²SCAN", "program": "our DFT code", "energy_above_hull_meV_per_atom": 3, "magnetic_order": "none"}, "notes_on_the_results": {"notes": ["Charges from +1 to −1 were calculated, in a supercell of 112 atoms whose images lie 10.1 Å apart. There, at one mean-value k-point, away from Γ, VASP relaxed twelve defect structures with PBEsol, and then, with r²SCAN, the best at each charge that the defect held. A relaxation stops, often at its first step in the second functional, once it is predicted to gain under 4 meV more in the first or 8 meV in the second, and that gain is counted. One that runs out of steps may have up to 50 meV left. The size correction (after Kumagai and Oba) uses a static permittivity of 36 to 100 by axis. Of three sites it is on the one that is lowest at a charge of +1, by 0.15 and 0.31 eV in PBEsol. Its other charges were started only there, and on another site its levels may differ. Of the six sites that Ta has, only three were calculated.", "VASP then ran DD-RSH-CAM on four of the defect's structures and on the perfect cell, with the atoms held. Those are the states that were stable in r²SCAN or might become so, and the hybrid hasn't tested any other charge. The valence-band top is the perfect cell's highest level, moved by r²SCAN's step from its k-point to the true top, and the gap of 4.2 eV is DD-RSH-CAM's by our DFT code. These values leave out spin–orbit coupling, which narrows the ground state's gap by 0.33 eV. DD-RSH-CAM's share of exact exchange falls from 100% at short range to 18% at long range, which is the inverse of the crystal's electronic permittivity, and is half way between at 0.4 Å. Where a band edge is made of d levels whose shell isn't full, DD-RSH-CAM's gap can be far too wide: by 1 to 3 eV in the monoxides from MnO to NiO (Liu et al., 2020, J. Phys.: Condens. Matter 32, 015502). In our tests it is 0.7 eV too wide in TiO₂, whose shell is empty, and in LiCoO₂, whose cobalt has no moment, it is 6.5 eV where HSE06 gives 4.2.", "As the Fermi level rises through the gap, the defect's charge goes from +1 to 0, then −1. (+1/0) lies 3.04 eV above the valence-band top and 1.17 eV below the conduction-band bottom. (0/−1) lies 4.08 eV above the valence-band top and 0.12 eV below the conduction-band bottom.", "Counting from the valence-band top, the study from r²SCAN's energies, in HSE06's gap of 3.7 eV, has (+1/0) at 2.73 eV; (0/−1) unsettled at 3.40 eV. That puts (+1/0) 0.93 eV below HSE06's conduction-band bottom. That study's energy at a charge of 0 isn't plain r²SCAN's, whose self-interaction tends to spread a carrier. The trapped electron's energy is taken from its orbital, as calculated in the same structure without that carrier.", "At a charge of +1, it has 6 O at 1.83 to 2.04 Å, where Ta had 6 O at 1.89 to 2.11 Å. At a charge of 0, with one unpaired electron and 80% of the atoms' spin on one W, it has 6 O at 1.81 to 2.09 Å, where Ta had 6 O at 1.89 to 2.11 Å. At a charge of −1, it has 6 O at 1.83 to 2.08 Å, where Ta had 6 O at 1.89 to 2.11 Å.", "At a charge of −1, DD-RSH-CAM leaves a force of 0.7 eV/Å, net of any in the perfect cell, on an atom, so that state might gain up to some tenths of an eV by relaxing. With self-interaction taken out, the study in r²SCAN traps an electron 0.93 eV from the conduction-band bottom, at a charge of 0. Methods can differ by half an eV or more on such a carrier, even on one structure.", "Where W has a partly filled d or f shell, its levels are less sure, since its structures and spins are r²SCAN's, and a hybrid too can misplace such a shell. At a charge of −1 the extra electrons spread widely from each of the search's usual starting structures that settled in PBEsol, whose conduction band lies too low. So four distorted starting structures were relaxed again at a k-point where that band lies 0.19 eV higher. The lowest structure that kept those electrons localised was relaxed in r²SCAN at the usual k-point, and kept them there too.", "In the study in r²SCAN, the last electron at a charge of −1 is bound hardly more deeply, if at all, than one that traps itself in the perfect crystal, which gains 0.36 eV with its self-interaction avoided. So it may belong or pass to the host, and that charge may not be stable.", "The remaining notes are on the crystal's structure and ground state.", "The ground state's band edges weren't searched for again with spin–orbit coupling, so its gap with that may be too wide.", "Without spin–orbit coupling, a wide gap in r²SCAN of an oxide of Bi is typically within about 10% of the measured edge of absorption."]}, "run_times": {"this_property": ["Our DFT code, r²SCAN DFPT permittivity and Born charges with their ground state (56 atoms, 12 k-points, further k-points of its own for the field's response): 2.6 min on 16 vCPUs (AMD EPYC).", "Our DFT code, RPA@r²SCAN dielectric matrix at one q-point with its ground state (56 atoms, 2 k-points, 3,425 empty bands, 100 eV screening cutoff): 6.8 min on 16 vCPUs (AMD EPYC).", "Our DFT code, DD-RSH-CAM single point (56 atoms, 9 k-points): 6.6 min on 32 vCPUs (AMD EPYC).", "Our DFT code, DD-RSH-CAM's screened stand-in single point with band energies (56 atoms, 9 k-points, bands at 3 k-points): 9.2 min on 32 vCPUs (AMD EPYC).", "Our DFT code, r²SCAN single point (56 atoms, 12 k-points): 28 s on 16 vCPUs (AMD EPYC).", "Our DFT code, HSE06 single point with band energies (56 atoms, 9 k-points, bands at 3 k-points): 6.4 min on 32 vCPUs (AMD EPYC).", "Our DFT code, r²SCAN single point with band energies (56 atoms, 32 k-points, bands at 4 k-points): 45 s on 16 vCPUs (AMD EPYC).", "Our DFT code, r²SCAN DFPT Γ-point phonons, permittivity and Born charges with their ground state (56 atoms, 12 k-points, further k-points of its own for the field's response): 12 min on 16 vCPUs (AMD EPYC).", "pydefect, finite-size charge corrections, 21 runs: 2 to 9 s each on 4 vCPUs, summing to 82 s.", "Its runs, timed or not, include those on the perfect crystal, and the semilocal search for the defect's structures."]}}